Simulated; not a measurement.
{"formula": "BaPd4In6", "space_group": "I-42m", "property": "relaxed structure and formation energy", "method": {"name": "r²SCAN", "program": "dft", "known_error": "On alloys and other crystals with few anions or none in our tests, it missed measured formation enthalpies by 0.05 eV per atom and volumes by 1.5% on average. Its competing phases and elements may have used any of our builds. Put on one zero, their energies agreed within 0.13 meV per atom in nine of ten, but about one magnetic run in fifty ended in another state."}, "notes": ["A learned potential took the relaxation's first steps, and DFT finished it. No distortion of lower symmetry was looked for, except any that an order of spins or orbitals brings, so the crystal may be unstable against one.", "The hull is built from a list of measured and predicted phases of these elements, in the same method. Most of those were relaxed by a learned potential and then loosely by DFT, which in a few left the potential's cell as it was.", "In our tests the cohesive energies of 22 transition metals missed by 0.4 eV per atom on average, and a compound carries its elements' errors in proportion.", "The states at the Fermi level are averaged over about 0.1 eV.", "A label such as In1 counts that element's sites, in the structure's order.", "The formation energy is relative to bcc Ba, fcc Pd (ferromagnetic in r²SCAN, unlike the real metal; the moments lower that metal by about 10 meV per Pd atom) and tetragonal In."], "caution": "Some of these results are doubtful; see the notes after them.", "values": {"formation_energy_eV_per_atom": -0.569, "energy_above_hull_meV_per_atom": 40, "cohesive_energy_eV_per_atom": 3.55, "band_gap_eV": 0.0, "states_at_fermi_level_per_eV_per_atom": 0.56, "unenhanced_sommerfeld_coefficient_mJ_per_K2_per_mol_of_atoms": 1.33, "density_g_per_cm3": 8.21, "volume_Å3_per_atom": 23.01, "magnetic_order": "none", "dimensions_of_bonding": 3, "is_polar": false, "nearest_neighbours_Å": {"Pd–In": 2.67, "Ba–Pd": 3.42}, "neighbours": {"Ba": "4 Pd at 3.42 Å and 12 In (4 at 3.51, 4 at 3.55 and 4 at 3.79 Å)", "Pd": "6 In (1 at 2.67, 4 at 2.76 and 1 at 2.81 Å), 2 Pd at 2.90 Å and 1 Ba at 3.42 Å [1 more Pd at 3.40 Å]", "In1": "4 Pd at 2.76 Å, 4 In at 3.29 Å and 2 Ba at 3.55 Å", "In2": "4 Pd (1 at 2.67, 2 at 2.76 and 1 at 2.81 Å), 3 In (2 at 3.29 and 1 at 3.63 Å) and 2 Ba at 3.51 and 3.79 Å"}, "lowest_mixture_of_other_formulas": [{"formula": "Pd2In3", "space_group": "P-3m1", "share_of_atoms": 0.606, "formation_energy_eV_per_atom": -0.556, "structure_is_from": "the Materials Project"}, {"formula": "BaPdIn2", "space_group": "Cmcm", "share_of_atoms": 0.303, "formation_energy_eV_per_atom": -0.685, "structure_is_from": "the Materials Project"}, {"formula": "BaPd3In2", "space_group": "P6mm", "share_of_atoms": 0.091, "formation_energy_eV_per_atom": -0.707, "structure_is_from": "our own calculations"}], "energy_above_that_mixture_meV_per_atom": 40}, "structure": {"cell": {"a": 7.107, "c": 10.021}, "sites": [["Ba", "2a", 0, 0, 0], ["Pd", "8i", 0.1693, 0.1693, 0.4194], ["In", "4c", 0, 0.5, 0], ["In", "8i", 0.1806, 0.1806, 0.7001]], "relaxed_in": "r²SCAN", "before_relaxation": {"source": "a calculated one from the Alexandria database", "space_group": "I-42m", "cell": {"a": 7.166, "c": 10.121}, "sites": [["Ba", "2a", 0, 0, 0], ["Pd", "8i", 0.1689, 0.1689, 0.4201], ["In", "4c", 0, 0.5, 0], ["In", "8i", 0.1811, 0.1811, 0.7012]]}}, "notes_on_the_results": {"notes": ["Another structure of this formula, one from Alexandria in space group P-6m2, lies 37 meV per atom below the crystal. That structure has a formation energy of −0.605 eV per atom and 21.6 Å³ per atom, and is listed with 11 atoms in its primitive cell. On its own mesh of k-points, that structure's gap is zero in r²SCAN.", "No lower state came from starting with parallel spins."]}, "run_times": {"relaxation_and_ground_state": ["The learned potential PET-MAD, first guess at the structure, which DFT may not use (11 atoms): 15 s on 4 vCPUs (Intel Xeon).", "r²SCAN single point, 5 runs (11 atoms): from 17 s (5×5×5 k-mesh, light settings) to 53 s (5×5×5 k-mesh, spin-polarised, light settings) on 4 vCPUs (Intel Xeon), summing to 3.2 min.", "r²SCAN relaxation, 2 runs (11 atoms): 11 s (144 k-points, 5 steps) and 29 s (7×7×7 k-mesh, 4 steps) on 16 vCPUs (Intel Xeon).", "r²SCAN single point with band energies (11 atoms, 192 k-points, bands at 106 k-points): 40 s on 16 vCPUs (Intel Xeon).", "Together these used 35 vCPU-minutes."]}}